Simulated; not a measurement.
{"fragment": "CH2CC", "formula": "C3H2", "face": "Rh(211)", "about": "Part of a network of reactions for the thermal atomic layer deposition of Rh on itself. The slab was cut from the crystal at rev-vdW-DF2's lattice (a = 3.811 Å), and is 8.4 Å thick, with its lowest 50% of atoms held. It has (111) terraces three atoms wide, between (100) steps. In rev-vdW-DF2's tests of this slab with Cl, CO and an adatom, a finer k-mesh than the energies' moved an energy of adsorption by up to 0.02 eV (1.3%), a wider cell (where the site was the same) by 0.006 eV (0.4%), and more held layers by 0.03 eV (1.7%), where the percentages are of those energies' mean size. The clean slab has no moment in rev-vdW-DF2, but r²SCAN+rVV10 has a magnetic state that is 2 meV an atom lower, which isn't used.", "method": "Plane-wave PAW DFT. rev-vdW-DF2 made the structures and vibrations, from starts that learned potentials proposed, and r²SCAN+rVV10, optB88-vdW and RPBE are single points on those structures. optB88-vdW is close kin to rev-vdW-DF2, so their agreement shows little, and RPBE has no dispersion, so it binds large fragments too weakly. A star marks what is adsorbed. Each fragment is alone in its cell on a clean face, where a film that grows is crowded and rough. Energies are electronic, with no zero-point energy unless they say so. The slab is Rh72, with its lowest 36 atoms held, in a cell of 1.07 nm² by 25 Å, with a dipole correction. Its k-mesh is 2×2 shifted for structures and 3×3 for energies, which are extrapolated from a Gaussian smearing of 0.2 eV. Each energy had a search for lower electronic states. rev-vdW-DF2's also tested for a magnet, and the other methods have spin only where it found one. Free molecules and solids were relaxed in rev-vdW-DF2 too, in cells and meshes of their own, and each method has one cutoff for them and the slab. Atoms count as bonded within 1.22 times the sum of their covalent radii plus 0.1 Å, and hollows of different stacking aren't told apart. Wavenumbers are with the slab held still, so by the reduced mass the stretch of a bond to one of its atoms is too low, by up to about half where that atom is much the lighter.", "search": "The learned potential PET-MAD relaxed 112 starts, which were made by docking it at random sites. It then tried 64 changes to the lowest. Another learned potential relaxed 144 more starts. DFT relaxed 3 of the proposed structures.", "known_errors": ["Against 9 binding energies of H, O and small molecules on Ru, Rh and Ir, derived from measurements, the mean absolute error was 0.33 eV (29% of the mean size) in rev-vdW-DF2, 0.49 (43%) in r²SCAN+rVV10, 0.33 (29%) in optB88-vdW and 0.29 (25%) in RPBE. In rev-vdW-DF2, all of them were too strong. RPBE's error is mostly that of NH₃ and two alkanes, which it binds too weakly or not at all. In rev-vdW-DF2, 7 differences between them of over 0.2 eV (0.61 on average) were 25% off, and 100% had the right sign. So rev-vdW-DF2 missed our pass mark (0.2 eV and 25%, with differences under 50% off and 85% right in sign). Trends between faces are barely tested. No measured case had a halogen, a precursor or a large ligand, or was on Mo or a compound.", "A random 75 early fragments were searched again, about three times as hard and from another seed. In rev-vdW-DF2 that found a state over 0.1 eV lower (3% of a mean formation energy) in 6 of them, by at most 0.8 eV. The larger ones among them had had about 50 to 65 starts on PET-MAD, where later ones have 112."], "first_starts_that_became_something_else_on_PET-MAD": {"cyclo[CCCH2]*": 1}, "formation_energy_eV": {"reaction": "3 CH4(g) → CH2CC* + 5 H2(g)", "rev-vdW-DF2": 2.5, "r²SCAN+rVV10": 2.72, "optB88-vdW": 2.62, "RPBE": 3.59, "range": "1.09 eV, 38% of their mean size (0.22 eV without RPBE)", "signs": "agree"}, "in_rev-vdW-DF2": {"bonded": "C to 3 Rh; C to 2 Rh; C to 1 Rh", "bonds_to_the_slab_Å": {"C1–Rh(s)": [2.0, 2.01, 2.02], "C2–Rh(s)": [2.05, 2.16], "C3–Rh(s)": [2.16]}, "own_bonds_Å": {"C1–C2": 1.42, "C2–C3": 1.42, "C3–H4": 1.09, "C3–H5": 1.1}, "bader_charge_e": -0.49, "bader_charges_e": {"C1": -0.32, "C2": -0.2, "C3": -0.08, "H4": 0.06, "H5": 0.05}, "work_function_eV": {"clean": 5.15, "with_it": 4.93}, "d_band_centre_of_the_bonded_atoms_when_clean_eV": -1.76, "largest_move_of_a_slab_atom_Å": 0.17, "wavenumbers_cm-1": "167 263 356 384 417 469 574 656 881 964 1038 1319 1417 2997 3091", "poses_and_their_eV_above_it_on_the_structures_mesh": [["C to 3 Rh; C to 2 Rh; C to 1 Rh", 0.0], ["C to 4 Rh; C to 2 Rh; C to 1 Rh", 0.49]], "structure_Å": "C1 0.00 0.00 0.06; C2 -0.72 -0.87 0.93; C3 -0.26 -1.74 1.95; H4 -0.96 -2.15 2.68; H5 0.79 -1.67 2.28; Rh(s) -1.21 0.68 -1.39; Rh(s) 0.93 -1.10 -1.37; Rh(s) 1.23 1.46 -0.56; Rh(s) -2.57 -1.06 0.07; Rh(s) -0.49 -2.85 0.11"}, "run_times": ["a search for a fragment's poses with the learned potential PET-MAD (77 atoms): 421 s on 16 vCPUs (AMD EPYC).", "relaxations with a learned potential, and not DFT (77 atoms): 11 s on one shared H100.", "rev-vdW-DF2 relaxation of a slab, 4 runs (72 to 77 atoms): 34 to 178 s each on 16 vCPUs (AMD EPYC, Intel Xeon).", "rev-vdW-DF2 single point on a slab, with a search for lower electronic states, 3 runs (72 to 77 atoms): 25 to 367 s each on 16 vCPUs (AMD EPYC).", "r²SCAN+rVV10 single point on a slab, with a search for lower electronic states, 2 runs (72 to 77 atoms): 122 to 180 s each on 16 vCPUs (AMD EPYC).", "optB88-vdW single point on a slab, with a search for lower electronic states, 2 runs (72 to 77 atoms): 38 to 100 s each on 16 vCPUs (AMD EPYC).", "RPBE single point on a slab, with a search for lower electronic states, 2 runs (72 to 77 atoms): 29 to 65 s each on 16 vCPUs (AMD EPYC).", "rev-vdW-DF2 force constants of an adsorbate by finite differences in the DFT code (77 atoms): 559 s on 16 vCPUs (AMD EPYC)."]}